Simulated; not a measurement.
{"formula": "LiCdP", "space_group": "F-43m", "property": "an insulator's optical gap, which is its quasiparticle gap less the exciton's binding", "method": {"name": "G₀W₀ with the Wannier–Mott model, starting from the crystal as relaxed in r²SCAN", "program": "dft", "as_run": ["Optical gap by G₀W₀, with the Wannier–Mott model in place of the Bethe–Salpeter equation, in the DFT code, from r²SCAN's states on its structure from r²SCAN. Spin–orbit coupling, phonons and the ions' screening are left out."], "by_quantity": ["optical gap: G₀W₀ and the Wannier–Mott model, for the lowest exciton, which may be dark or indirect; with the binding by the Wannier–Mott model"], "in_general": "The lowest singlet exciton's binding energy is taken off G₀W₀'s gap from r²SCAN, which copper can make 1 eV too low. Spin–orbit coupling, phonons and the ions' screening are left out. The result missed 45 measured optical gaps above 3 eV by 0.4 eV on average, against HSE06's 0.8. It was 0.3 eV too high in d⁰ and f⁰ oxides under 5 eV, probably partly because our basis is incomplete, and averaged 0.3 too low above 5 eV. The DFT code calculates the quasiparticle levels and solves the equation. Our own scripts extrapolate both in k-points and basis, subtract the binding from the gap, and use the Wannier–Mott formula for an exciton that is too wide.", "caveats": ["No parameter was fitted to measurement, but r²SCAN is G₀W₀'s usual start here because it came nearest to measured gaps in tests, which may have included this crystal."]}, "notes": ["Optical gap by G₀W₀, with the Wannier–Mott model in place of the Bethe–Salpeter equation, in the DFT code, from r²SCAN's states on its structure from r²SCAN. Spin–orbit coupling, phonons and the ions' screening are left out."], "values": {"optical_gap_by_G₀W₀_and_the_Wannier–Mott_model_in_eV": "1.43 (with the binding by the Wannier–Mott model)", "energy_of_the_lowest_direct_exciton_by_G₀W₀_and_the_Wannier–Mott_model_in_eV": 1.43, "excess_of_the_least_direct_gap_over_the_band_gap_by_G₀W₀_before_the_exciton_in_eV": 0, "binding_energy_of_the_exciton_that_the_optical_gap_counts_in_eV": "0.01 (by the Wannier–Mott model)", "band_gap_by_G₀W₀_before_the_exciton_in_eV": 1.44, "is_found_to_have_a_dark_or_weak_lowest_exciton_with_no_bright_line_within_0.4_eV_(counted_as_no_if_its_brightness_isn't_calculated)": false}, "structure": {"cell": {"a": 6.092}, "sites": [["Li", "4a", 0, 0, 0], ["Cd", "4b", 0.5, 0.5, 0.5], ["P", "4c", 0.25, 0.25, 0.25]], "relaxed_in": "r²SCAN", "starting_structure": "a calculated one from the Open Quantum Materials Database"}, "notes_on_the_results": {"notes": ["Band gap by G₀W₀: 1.44 eV, direct, at Γ.", "The bands' curvature at r²SCAN's least direct gap suggests an exciton with a radius of 69 Å, too wide for the equation's k-meshes, so the equation wasn't tried. The Wannier–Mott model stands in, with r²SCAN's masses and an electronic permittivity of 9.23 by perturbation theory. It gives a binding energy of 0.01 eV. The exciton's brightness isn't calculated.", "Optical gap: 1.43 eV, with a numerical error of about 0.06 eV."], "on_the_method": {"caveats": ["The bands' curvature at r²SCAN's least direct gap suggests an exciton with a radius of 69 Å, too wide for the equation's k-meshes, so the equation wasn't tried. The Wannier–Mott model stands in, with r²SCAN's masses and an electronic permittivity of 9.23 by perturbation theory. It gives a binding energy of 0.01 eV."], "uncertainty_of_the_calculation": {"optical gap": "0.06 eV"}}}, "run_times": {"this_calculation": ["G₀W₀@r²SCAN quasiparticle energies with their ground state, 6 runs (3 atoms): from 4 s (2×2×2 k-mesh, 142 bands, 100 eV screening cutoff) to 30 s (2×2×2 k-mesh, 1,900 bands, 600 eV screening cutoff) on 4 vCPUs (Intel Xeon), summing to 77 s.", "r²SCAN single point with band energies, 2 runs (3 atoms): 4 s (6×6×6 k-mesh, bands at 28 k-points) and 4 s (9×9×9 k-mesh, bands at 53 k-points) on 4 vCPUs.", "r²SCAN DFPT permittivity and Born charges with their ground state (3 atoms, 9×9×9 k-mesh, 12×12×12 non-uniform k-mesh for the field's response in a reduced basis): 35 s on 4 vCPUs (AMD EPYC).", "Together these used 8.0 vCPU-minutes."]}}